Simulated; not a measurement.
{"reaction": "AsMe3 → AsMe2 + Me", "what": "Loss of Me from trimethylarsine as a radical, in the gas", "ligands": {"Me": "methyl"}, "about": "Each species is calculated as one uncharged molecule in vacuum, in its lowest form found, whatever its form in a real solid, liquid or vapour. Molecules are chosen to fill series, and some have never been made.", "series": ["Loss of Me from MMe3 as a radical, in the gas", "Loss of X from AsMe2X as a radical, in the gas", "Loss of X from AsX3 as a radical, in the gas", "Loss of Me from AsMeZ2 as a radical, in the gas", "Loss of Me from AsMeₙ as a radical, in the gas"], "method": {"program": "The DFT code, in Gaussian basis sets, with all electrons and scalar relativity (X2C).", "structures": "Shapes, conformers and spins were searched with the learned potential OrbMol-v2. The lowest few of each spin were then relaxed in PBE0-D3(BJ), which also gave the harmonic vibrations. That used x2c-TZVPPall on C and H, and the energies' basis on other atoms.", "energies": "Single points on those structures, each with a search for lower electronic states, in x2c-TZVPPall (quadruple zeta from K on) with added diffuse functions, and with no counterpoise correction. Open shells are unrestricted, and so is a singlet where that lowers it. Each species has the spin that is lowest in ωB97M-V, which is the main method. ωB97M(2) is a double hybrid.", "CCSD(T)": "On restricted Hartree–Fock orbitals, in x2c-TZVPPall, plus MP2's change on going to x2c-QZVPPall with added diffuse functions. Hf to Hg instead have cc-pwCVTZ-PP and cc-pwCVQZ-PP, with core potentials. The valence is correlated, with any shells just under it, and the rest is frozen. It isn't extrapolated to a complete basis.", "thermal_terms": "An ideal gas at 1 bar, of rigid rotors with PBE0-D3(BJ)'s unscaled harmonic vibrations. The entropy of modes under about 100 cm⁻¹ is damped by Grimme's formula. Only one conformer counts, so entropies and free energies of floppy molecules are rough. All the methods share these terms, and the spin–orbit shift.", "charges_and_bond_orders": "Intrinsic charges and spin populations come from the DFT code's own form of intrinsic atomic orbitals, and bond orders are Wiberg–Mayer indices in similar orbitals.", "spin_orbit_coupling": "Only degenerate radicals' first-order lowering is counted, from their PBE0 orbitals, or for a free atom from the DFT code's built-in PBE atom."}, "check_against_measurements": "On 36 measured main-group bond enthalpies (nearly all to H, halogens or alkyls, and none of them to Ga or In), ωB97M-V is off by a mean of 10 kJ/mol (3.1%), and passes the marks that were set beforehand. Its changes between like molecules are 18% off, and 40 of the 40 clear ones have the right sign. The other methods' mean errors are PBE0-D3(BJ) 4.7% on 39, r²SCAN-D4 5.4% on 39, ωB97M(2) 3.3%, CCSD(T) 3.3% on 38. Cases that the two ωB97M functionals were probably fitted to don't count for those.", "check_of_the_search": "Of 139 random reactions that were searched again, with 2.5 times the effort and other random starts, 0 of 263 species and 2 of 32 saddles came out over 4 kJ/mol lower. The largest fall in a barrier was 41 kJ/mol (13%). The reaction enthalpies moved by a mean of 0.1 kJ/mol (0.04%). That leaves out 1 whose repeat hadn't ended.", "products_less_reactants": {"enthalpy_at_298_K_kJ_per_mol": {"ωB97M-V": 271.2, "PBE0-D3(BJ)": 266.8, "r²SCAN-D4": 250.1, "ωB97M(2)": 279.4, "CCSD(T)": 271.3}, "agreement": "The 5 values agree on its sign. They span 29 kJ/mol, or 11% of ωB97M-V's.", "its_parts_kJ_per_mol": {"ωB97M-V electronic energy": 287.4, "spin–orbit shift": 0.0, "PBE0-D3(BJ) zero-point energy": -21.8, "heating to 298 K": 5.6}, "PBE0-D3(BJ)_entropy_at_298_K_J_per_mol_K": 168, "ωB97M-V_Gibbs_energy_at_1_bar_kJ_per_mol": {"298 K": 221, "500 K": 187, "700 K": 153}, "D3(BJ)_dispersion's_part_of_PBE0's_value_kJ_per_mol": 8.2}, "the_broken_bond_in_PBE0-D3(BJ)": {"ligand": "Me", "distances_Å": {"As–C": 1.963}, "bond_order": 0.97, "relaxed_force_constant_N_per_m": 248, "ligand's_intrinsic_charge_e": -0.19, "ligand's_Bader_charge_e": -0.3, "electronic_energy_to_part_the_unrelaxed_fragments_kJ_per_mol": 314, "their_relaxation_afterwards_kJ_per_mol": {"the rest": -1, "the ligand": -31}}, "ceilings_on_the_rate": {"method": "A rough ceiling, as no path was searched: the equilibrium constant, times the rate at which the two products would rejoin if every collision of hard spheres 5 Å across did so, and at most kT/h. A barrier to rejoining, a change of spin or the need to line up makes the real rate lower, perhaps by powers of ten. It's the forward rate alone, in the high-pressure limit, so a small molecule at a reactor's pressure can be far slower, and a surface far faster. The rates aren't checked against measurements, and an error of 10 kJ/mol changes one 8-fold at 300 °C. The methods share their entropies, whose error can be tenfold too, and isn't in the spread.", "200 °C": {"log10_of_the_rate_per_s": {"ωB97M-V": -11.1, "PBE0-D3(BJ)": -10.6, "r²SCAN-D4": -8.8, "ωB97M(2)": -12.0, "CCSD(T)": -11.1}, "spread_across_methods_in_powers_of_ten": 3.2, "in_ωB97M-V": {"set_by": "the products' parting", "ΔH_kJ_per_mol": 272, "log10_of_the_prefactor_of_exp(−ΔH/RT)_per_s": 18.9}}, "300 °C": {"log10_of_the_rate_per_s": {"ωB97M-V": -5.9, "PBE0-D3(BJ)": -5.5, "r²SCAN-D4": -4.0, "ωB97M(2)": -6.7, "CCSD(T)": -5.9}, "spread_across_methods_in_powers_of_ten": 2.7, "in_ωB97M-V": {"set_by": "the products' parting", "ΔH_kJ_per_mol": 271, "log10_of_the_prefactor_of_exp(−ΔH/RT)_per_s": 18.8}}, "400 °C": {"log10_of_the_rate_per_s": {"ωB97M-V": -2.3, "PBE0-D3(BJ)": -1.9, "r²SCAN-D4": -0.6, "ωB97M(2)": -2.9, "CCSD(T)": -2.3}, "spread_across_methods_in_powers_of_ten": 2.3, "in_ωB97M-V": {"set_by": "the products' parting", "ΔH_kJ_per_mol": 271, "log10_of_the_prefactor_of_exp(−ΔH/RT)_per_s": 18.7}}}, "species": [{"species": "AsMe3", "name": "trimethylarsine", "formula": "C3H9As", "spin": "singlet", "starts_relaxed": {"by the learned potential": 16, "by DFT, until clearly higher": 1}, "in_PBE0-D3(BJ)": {"bonds_to_the_centre": [{"ligand": "Me", "count": 3, "distances_Å": {"As–C": 1.963}, "bond_order": 0.97, "relaxed_force_constant_N_per_m": 248, "ligand's_intrinsic_charge_e": -0.19}], "angles_degrees": {"C–As–C": [97]}, "centre's_charge_e": {"intrinsic": 0.56, "Bader": 0.91}, "dipole_moment_D": 0.94, "highest_filled_level_eV": -6.54, "orbital_gap_eV": 6.38, "zero_point_energy_kJ_per_mol": 290.5, "entropy_at_298_K_J_per_mol_K": 335, "strongest_harmonic_infrared_bands_[cm⁻¹,km/mol]": [[596, 35], [903, 54], [1462, 19], [3050, 48], [3148, 54]], "atoms_Å": "As 0.000 0.000 0.000; C -1.129 -1.606 0.022; H -1.342 -1.947 -0.992; H -2.065 -1.380 0.533; H -0.617 -2.397 0.570; C -1.050 1.008 -1.318; H -1.984 1.333 -0.860; H -0.490 1.891 -1.625; H -1.269 0.396 -2.194; C 1.353 -0.681 -1.249; H 2.005 0.138 -1.554; H 0.884 -1.119 -2.132; H 1.957 -1.436 -0.748"}}, {"species": "AsMe2", "name": "dimethylarsenic", "formula": "C2H6As", "spin": "doublet", "⟨S²⟩_in_ωB97M-V": 0.753, "starts_relaxed": {"by the learned potential": 16, "by DFT, until clearly higher": 1}, "in_PBE0-D3(BJ)": {"bonds_to_the_centre": [{"ligand": "Me", "count": 2, "distances_Å": {"As–C": 1.963}, "bond_order": 1.01, "relaxed_force_constant_N_per_m": 243, "ligand's_intrinsic_charge_e": -0.17}], "angles_degrees": {"C–As–C": [96]}, "centre's_charge_e": {"intrinsic": 0.34, "Bader": 0.58}, "centre's_intrinsic_spin_population": 0.99, "dipole_moment_D": 1.13, "highest_filled_level_eV": -5.79, "orbital_gap_eV": 3.56, "zero_point_energy_kJ_per_mol": 190.6, "entropy_at_298_K_J_per_mol_K": 309, "strongest_harmonic_infrared_bands_[cm⁻¹,km/mol]": [[589, 31], [912, 22], [1459, 19], [3046, 22], [3156, 14]], "atoms_Å": "As 0.000 0.000 0.000; C 1.621 -0.310 -1.063; H 2.457 0.257 -0.650; H 1.878 -1.371 -1.050; H 1.450 0.003 -2.092; C 0.733 -0.680 1.690; H -0.020 -0.608 2.472; H 1.035 -1.723 1.577; H 1.607 -0.094 1.979"}}, {"species": "Me", "name": "methyl radical", "formula": "CH3", "smiles": "[CH3]", "spin": "doublet", "⟨S²⟩_in_ωB97M-V": 0.753}], "run_times": ["search over shapes, conformers and spins, with the learned potential OrbMol-v2, 3 runs (4 to 13 atoms): 14 to 44 s each on 4 vCPUs (AMD EPYC, Intel Xeon).", "PBE0-D3(BJ) relaxations and vibrations, in the DFT code, 3 runs (4 to 13 atoms): 14 to 126 s each on 4 vCPUs (AMD EPYC, Intel Xeon).", "single points in four functionals, with PBE0's charges and bond orders, in the DFT code, 3 runs (4 to 13 atoms): 15 to 93 s each on 4 vCPUs (AMD EPYC).", "CCSD(T) in a triple-zeta basis, and MP2 in a quadruple-zeta one, in the DFT code (13 atoms): 41 s on 16 vCPUs (AMD EPYC).", "CCSD(T) in a triple-zeta basis, and MP2 in a quadruple-zeta one, in the DFT code (9 atoms): 69 s on 8 vCPUs (AMD EPYC).", "CCSD(T) in a triple-zeta basis, and MP2 in a quadruple-zeta one, in the DFT code (4 atoms): 4 s on 4 vCPUs (AMD EPYC).", "PBE0-D3(BJ) single points of the two unrelaxed fragments, in the DFT code (9 atoms): 7 s on 4 vCPUs (AMD EPYC)."]}